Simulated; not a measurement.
{"formula": "LaNi2Pt3", "space_group": "P6/mmm", "property": "phonon-limited electrical resistivity", "method": {"name": "An attempt at harmonic phonons and their coupling to the electrons by linear response in r²SCAN, without spin–orbit coupling, and then at the Boltzmann equation, whose result our own script scales to the converged plasma energy", "program": "dft", "known_error": "In our tests it gave 0.35 to 1.6 times the measured resistivities of 37 compounds, and typically 0.85 times."}, "notes": ["Spin–orbit coupling is left out, which may matter with Pt."], "caution": "Some of these results are doubtful; see the notes after them.", "values": {"resistivity_300K_microohm_cm": null}, "structure": {"cell": {"a": 5.365, "c": 4.05}, "sites": [["La", "1a", 0, 0, 0], ["Ni", "2c", "1/3", "2/3", 0], ["Pt", "3g", 0.5, 0, 0.5]], "relaxed_in": "r²SCAN", "starting_structure": "a calculated one from the Open Quantum Materials Database"}, "ground_state": {"method": "r²SCAN", "program": "dft", "energy_above_hull_meV_per_atom": 0, "magnetic_order": "antiferromagnetic", "kind_of_order_is_decided_in_this_method": false}, "notes_on_the_results": {"notes": ["No value is given. The ground state has moments, which a run in PBEsol didn't keep, and this calculation is of the crystal without them.", "The run's numbers follow all the same. They may be far off.", "The DFT code relaxed the crystal again in r²SCAN, where its volume is 0.2% smaller. Linear response gave its harmonic phonons and their coupling to the electrons, on a mesh that stands for a supercell 12 Å wide. The electrons' smearing of 0.4 eV, with which the phonons were calculated, can hide a weak charge-density wave. For the sums over the Fermi surface, the phonons and their coupling were interpolated onto a much denser mesh.", "By the Boltzmann equation, phonons give a perfect crystal 25.2 μΩ cm at 300 K, as the inverse of its mean conductivity. It is 30.8 in the plane of a and b, and 18.5 along c.", "Carriers, in r²SCAN: a plasma energy of 4.34 eV, 0.80 states per eV per atom at the Fermi level, and a root mean square speed of 0.39 × 10⁶ m/s. The plasma energy is a root mean square over directions. It is 3.99 in the plane of a and b, and 4.96 along c.", "Scattering: λ = 0.40, and λ_tr = 0.44 with each collision counted by how much it turns the current. Half of λ_tr comes from phonons under 10.9 meV. The lifetime, by Drude's formula, is 10.3 fs.", "In μΩ cm, the resistivity is 1207 λ_tr over the square of the plasma energy in eV, times 0.97 for how fully 300 K excites the phonons, and times 0.91 for the rest: the current favours the states that scatter least, and the bands change within kT of the Fermi level. With only the temperature and the phonons' excitation changed, as in Ziman's formula, it rises by 0.350% per K at 300 K, and falls to 4.87 μΩ cm at 77 K, where that formula errs high. Half of the resistivity at 77 K comes from phonons under 9.4 meV.", "The mean free path, weighted by the current, is 4.54 nm. A square wire 8 nm wide along c, the best of three directions at right angles, would have 24.2 μΩ cm, if its walls scatter every electron diffusely. Wires in other directions may differ: in our two tests on cubic metals, they gave up to 7% more in NiAl, and about twice as much in ReO₃.", "By Drude's formula, the resistivity is scaled from the plasma energy on the Fermi surface's mesh to the converged one. The mean free path isn't scaled, and its change with the mesh isn't given. With an eighth of the points on the mesh for the Fermi surface, the resistivity comes out 1% lower, and the wire's differs by 1%. The full mesh's density of states is within 3% of the converged one. The phonons' own mesh wasn't refined. The phonons were calculated directly at none of the wavevectors that would double the primitive cell, so an instability there could be missed.", "The remaining notes are on the crystal's structure and ground state.", "The magnetic order is undecided, since the lowest states are too close to rank with confidence. DFT often gives a metal weak moments that the real one lacks, so this one's may not be real.", "The moments vanish in a run with spin–orbit coupling, so the magnetic order that is given may exist only without it."]}, "run_times": {"this_property": ["r²SCAN single point, 2 runs (6 atoms): 4 s (150 k-points) and 8 s (972 k-points) on 4 vCPUs (AMD EPYC).", "r²SCAN relaxation (6 atoms, 441 k-points, 5 steps): 12 s on 4 vCPUs (AMD EPYC).", "r²SCAN DFPT electron–phonon coupling with its ground state, Boltzmann resistivity and Eliashberg equations (6 atoms, 9×9×9 k-mesh, 3×3×3 q-mesh, 20×20×20 fine k- and q-mesh): 9.8 min on 60 vCPUs (Intel Xeon).", "Together these used 9.9 vCPU-hours."]}}